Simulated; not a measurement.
{"title": "The resistivity that dilute Zn adds to Mo", "method": "Plane-wave PAW DFT in our DFT code, at 570 eV with a Fermi–Dirac smearing of 0.1 eV. In a small cell of 64 sites, r²SCAN relaxed each defect from one or more shaken starts with no symmetry, and the lowest end was searched for lower electronic and magnetic states in each functional but LAK, which is run without spin, and only where r²SCAN finds no moment. A moment that gains under 0.01 eV is dropped. That form, and up to two within 0.2 eV of it, were then relaxed with their symmetry held in a large cell of 216 sites at the crystal's own lattice, which chose between them. The resistivity is that of a lone defect in the infinite metal, to all orders in the large cell's self-consistent potential (on 4×4×4 k-points), and is averaged over its equivalent sites and orientations. One at.% is one defect for each 100 of the crystal's atoms. PBEsol, RPBE and LAK take the same structure, scaled to their own volume of the crystal. It's the cold, dilute limit, with no phonons, clusters or Kondo effect, and with no spin–orbit coupling unless that is named.", "our tests": "In our r²SCAN tests on about ten symmetric defects in six good metals, a denser mesh or a smearing of 0.04 eV changed the resistivity by at most 2%, and a cell of half the size by at most 4% (or 5% for one very weak scatterer). On 28 impurities' places, about twice as many fresh starts of the same kinds found nothing lower by more than about 0.01 eV, but other kinds of start often did. The functionals' spread is no bound on the error. Where H, B, C, N, O, F, P, S, Cl or Ar stands for a host atom, it was also searched from farther off that site. That found a lower form or pair at about one site in five, as their records say. Other guests had that search only in a few roomy hosts. About 600 of the searched sites also had a wider search in VASP, which led to a still lower form or pair at about 4% of them, so some of the rest probably have one too.", "lab check": "This method passed its lab check on elemental metals. The main method differed from the measured residual resistivities of 67 solutes and vacancies, in 12 elemental metals, by 30% on average, where our limit for passing is 35%. The 6 vacancies were off by a factor of 1.6 on average (5 too high), and the 12 solutes in cobalt by a factor of 1.6 on average (11 too low). The worst was a magnetic solute, too low by a factor of 4.9 in r²SCAN, but within a quarter in three other functionals. The main method differed from 6 less certain values, among them Ru's only two, by a factor of 2.3 on average. We found no measurement for Rh, Ir or a compound.", "host": {"formula": "Mo", "structure": "bcc", "space group": "Im-3m (229)", "a, b and c in r²SCAN, Å": [3.151, 3.151, 3.151]}, "defects": [{"defect": "Zn on the Mo site", "the added resistivity in the dilute limit, in µΩ·cm per at.%, as a mean over directions": {"r²SCAN": 5.4, "PBEsol": 5.11, "RPBE": 5.25, "LAK": 5.87}, "the methods' range, as % of their mean": 14, "that resistivity from the small cell, in r²SCAN": {"relaxed": 5.42, "with the host's atoms left on their sites": 5.39}, "the relaxed defect, in r²SCAN": {"nearest atoms' distances from it, Å (and those of their sites in the perfect crystal)": ["8 Mo at 2.76 (2.73)", "6 Mo at 3.10 (3.15)"], "largest move of a host atom, Å": 0.05, "swelling of the crystal at a fixed number of sites, Å³, from the stress": -1.8, "Bader charge, e": -0.14}, "search": {"starts": 1}}], "series": ["The resistivity of Zn in place of an atom in conductors for wiring", "The resistivity of foreign atoms on the Mo site of Mo"], "structures, in r²SCAN": {"crystal": {"primitive vectors, Å": [[-1.5755, 1.5755, 1.5755], [1.5755, -1.5755, 1.5755], [1.5755, 1.5755, -1.5755]], "atoms, Å": ["Mo 0 0 0"], "supercell, in primitive vectors": [[6, 0, 0], [0, 6, 0], [0, 0, 6]]}, "Zn on the Mo site": {"place in the crystal, Å": [0.0, 0.0, 0.0], "nearest atoms, from there": ["Zn 0 0 0", "Mo 1.594 1.594 -1.594", "Mo -1.594 -1.594 1.594", "Mo 1.594 -1.594 1.594", "Mo -1.594 1.594 -1.594", "Mo -1.594 1.594 1.594", "Mo 1.594 1.594 1.594", "Mo 1.594 -1.594 -1.594", "Mo -1.594 -1.594 -1.594", "Mo 3.103 0 0", "Mo -3.103 0 0", "Mo 0 3.103 0", "Mo 0 0 3.103", "Mo 0 -3.103 0", "Mo 0 0 -3.103", "Mo 0 -3.155 3.155", "Mo 0 3.155 -3.155", "Mo -3.155 0 3.155", "Mo 3.155 3.155 0", "Mo 3.155 0 3.155", "Mo -3.155 3.155 0", "Mo 0 3.155 3.155", "Mo 0 -3.155 -3.155", "Mo 3.155 0 -3.155", "Mo 3.155 -3.155 0", "Mo -3.155 0 -3.155", "Mo -3.155 -3.155 0"]}}, "run_times": ["r²SCAN relaxation of the perfect crystal in our DFT code (1 atoms): 5 s on 8 vCPUs (AMD EPYC).", "r²SCAN relaxations from several starts, without symmetry, in our DFT code (64 atoms): 1,188 s on 16 vCPUs (AMD EPYC).", "r²SCAN search for lower electronic states in our DFT code (64 atoms): 1,553 s on 16 vCPUs (Intel Xeon).", "PBEsol stresses of the perfect crystal, for its volume, in our DFT code (1 atoms): 10 s on 8 vCPUs (AMD EPYC).", "PBEsol search for lower electronic states in our DFT code (64 atoms): 160 s on 16 vCPUs (AMD EPYC).", "RPBE stresses of the perfect crystal, for its volume, in our DFT code (1 atoms): 6 s on 8 vCPUs (AMD EPYC).", "RPBE search for lower electronic states in our DFT code (64 atoms): 545 s on 16 vCPUs (Intel Xeon).", "r²SCAN relaxation in our DFT code (216 atoms): 1,333 s on 16 vCPUs (Intel Xeon).", "r²SCAN residual resistivity in our DFT code, 3 runs (64 to 216 atoms): 40 to 2,828 s each on 16 vCPUs (AMD EPYC, Intel Xeon).", "PBEsol residual resistivity in our DFT code (216 atoms): 469 s on 16 vCPUs (AMD EPYC).", "RPBE residual resistivity in our DFT code (216 atoms): 252 s on 16 vCPUs (AMD EPYC).", "LAK stresses of the perfect crystal, for its volume, in our DFT code (1 atoms): 7 s on 8 vCPUs (AMD EPYC).", "LAK residual resistivity in our DFT code (216 atoms): 1,644 s on 16 vCPUs (Intel Xeon).", "r²SCAN single point on the perfect supercell in our DFT code, 2 runs (64 to 216 atoms): 11 to 58 s each on 16 vCPUs (AMD EPYC).", "PBEsol single point on the perfect supercell in our DFT code (216 atoms): 51 s on 16 vCPUs (AMD EPYC).", "RPBE single point on the perfect supercell in our DFT code (216 atoms): 58 s on 16 vCPUs (AMD EPYC).", "r²SCAN stresses of the perfect crystal, for its volume, in our DFT code (1 atoms): 6 s on 8 vCPUs (AMD EPYC)."]}